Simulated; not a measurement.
{"formula": "Hf2Pd9In", "space_group": "P4/mmm", "property": "relaxed structure and formation energy", "method": {"name": "r²SCAN", "program": "dft", "known_error": "On alloys and other crystals with few anions or none in our tests, it missed measured formation enthalpies by 0.05 eV per atom and volumes by 1.5% on average. Its competing phases and elements may have used any of our builds. Put on one zero, their energies agreed within 0.13 meV per atom in nine of ten, but about one magnetic run in fifty ended in another state."}, "notes": ["A learned potential took the relaxation's first steps, and DFT finished it. No distortion of lower symmetry was looked for, except any that an order of spins or orbitals brings, so the crystal may be unstable against one.", "The values with spin–orbit coupling rest on a further run, with no atom moved. All the others leave it out.", "The hull is built from a list of measured and predicted phases of these elements, in the same method. Most of those were relaxed by a learned potential and then loosely by DFT, which in a few left the potential's cell as it was.", "In our tests the cohesive energies of 22 transition metals missed by 0.4 eV per atom on average, and a compound carries its elements' errors in proportion.", "The states at the Fermi level are averaged over about 0.1 eV.", "A label such as Pd1 counts that element's sites, in the structure's order.", "The formation energy is relative to hcp Hf, fcc Pd (ferromagnetic in r²SCAN, unlike the real metal; the moments lower that metal by about 10 meV per Pd atom) and tetragonal In.", "Our list of phases has no other structure of this formula, so none was compared."], "structure": {"cell": {"a": 3.987, "c": 11.967}, "sites": [["Hf", "2g", 0, 0, 0.3306], ["Pd", "1c", 0.5, 0.5, 0], ["Pd", "2e", 0, 0.5, 0.5], ["Pd", "2h", 0.5, 0.5, 0.335], ["Pd", "4i", 0, 0.5, 0.1711], ["In", "1a", 0, 0, 0]], "relaxed_in": "r²SCAN", "before_relaxation": {"source": "a calculated one from the Alexandria database", "space_group": "P4/mmm", "cell": {"a": 4.017, "c": 12.089}, "sites": [["Hf", "2g", 0, 0, 0.3319], ["Pd", "1c", 0.5, 0.5, 0], ["Pd", "2e", 0, 0.5, 0.5], ["Pd", "2h", 0.5, 0.5, 0.3356], ["Pd", "4i", 0, 0.5, 0.172], ["In", "1a", 0, 0, 0]]}}, "values": {"formation_energy_eV_per_atom": -0.78, "energy_above_hull_meV_per_atom": 0, "cohesive_energy_eV_per_atom": 5.12, "band_gap_eV": 0.0, "states_at_fermi_level_per_eV_per_atom": 0.2, "unenhanced_sommerfeld_coefficient_mJ_per_K2_per_mol_of_atoms": 0.47, "density_g_per_cm3": 12.48, "volume_Å3_per_atom": 15.85, "magnetic_order": "none", "formation_energy_with_spin_orbit_eV_per_atom": -0.778, "band_gap_with_spin_orbit_eV": 0.0, "states_at_fermi_level_with_spin_orbit_per_eV_per_atom": 0.2, "dimensions_of_bonding": 3, "is_polar": false, "nearest_neighbours_Å": {"Hf–Pd": 2.76, "Pd–Pd": 2.8, "Pd–In": 2.82}, "neighbours": {"Hf": "12 Pd (4 at 2.76, 4 at 2.82 and 4 at 2.84 Å) [cuboctahedron]", "Pd1": "4 In at 2.82 Å and 8 Pd at 2.86 Å [cuboctahedron]", "Pd2": "8 Pd (4 at 2.81 and 4 at 2.82 Å) and 4 Hf at 2.84 Å [cuboctahedron]", "Pd3": "8 Pd (4 at 2.80 and 4 at 2.81 Å) and 4 Hf at 2.82 Å [cuboctahedron]", "Pd4": "2 Hf at 2.76 Å, 8 Pd (2 at 2.80, 4 at 2.82 and 2 at 2.86 Å) and 2 In at 2.86 Å [cuboctahedron]", "In": "12 Pd (4 at 2.82 and 8 at 2.86 Å) [cuboctahedron]"}, "shortest_distances_of_other_pairs_Å": {"Hf–In": 3.96, "Hf–Hf": 3.99, "In–In": 3.99}, "lowest_mixture_of_other_formulas": [{"formula": "Hf3Pd12In", "space_group": "P4/mmm", "share_of_atoms": 0.667, "formation_energy_eV_per_atom": -0.809, "structure_is_by_analogy": true}, {"formula": "HfPd6In", "space_group": "P4/mmm", "share_of_atoms": 0.333, "formation_energy_eV_per_atom": -0.72, "structure_is_from": "Alexandria"}], "energy_above_that_mixture_meV_per_atom": 0}, "notes_on_the_results": {"notes": ["The relaxed crystal is itself among the listed phases, one from Alexandria.", "No lower state came from starting with parallel spins."]}, "run_times": {"relaxation_and_ground_state": ["The learned potential PET-MAD, first guess at the structure, which DFT may not use (12 atoms): 11 s on 4 vCPUs (AMD EPYC).", "r²SCAN single point, 5 runs (12 atoms): from 12 s (50 k-points, spin-polarised) to 28 s (486 k-points) on 4 vCPUs (AMD EPYC), summing to 83 s.", "r²SCAN relaxation, 2 runs (12 atoms, 4 steps): 8 s (196 k-points) and 14 s (486 k-points) on 16 vCPUs (AMD EPYC).", "r²SCAN single point with band energies (12 atoms, 256 k-points, bands at 126 k-points): 10 s on 16 vCPUs (AMD EPYC).", "r²SCAN single point with density of states (12 atoms, 150 k-points, 1,200-point k-mesh for the density of states): 11 s on 16 vCPUs (AMD EPYC).", "r²SCAN+SOC single point with density of states (12 atoms, 150 k-points, 1,200-point k-mesh for the density of states): 42 s on 16 vCPUs (AMD EPYC).", "Together these used 29 vCPU-minutes."]}}